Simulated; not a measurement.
{"reaction": "TaCl4(NEtMe) → TaHCl4 + MeN=CHMe", "what": "β-Hydride elimination from NEtMe in tetrachloro(ethylmethylamido)tantalum, in the gas", "ligands": {"NEtMe": "ethylmethylamido"}, "about": "Each species is calculated as one uncharged molecule in vacuum, in its lowest form found, whatever its form in a real solid, liquid or vapour. Molecules are chosen to fill series, and some have never been made.", "series": ["β-Hydride elimination from X in TaCl4X, in the gas", "β-Hydride elimination from NEtMe in Ta(NEtMe)Z4, in the gas"], "method": {"program": "Our DFT code, in Gaussian basis sets, with all electrons and scalar relativity (X2C).", "structures": "Shapes, conformers and spins were searched with the learned potential OrbMol-v2. The lowest few of each spin were then relaxed in PBE0-D3(BJ), which also gave the harmonic vibrations. That used x2c-TZVPPall on C and H, and the energies' basis on other atoms.", "energies": "Single points on those structures, each with a search for lower electronic states, in x2c-TZVPPall (quadruple zeta from K on) with added diffuse functions, and with no counterpoise correction. Open shells are unrestricted, and so is a singlet where that lowers it. Each species has the spin that is lowest in ωB97M-V, which is the main method. ωB97M(2) is a double hybrid.", "CCSD(T)": "On restricted Hartree–Fock orbitals, in x2c-TZVPPall, plus MP2's change on going to x2c-QZVPPall with added diffuse functions. Hf to Hg instead have cc-pwCVTZ-PP and cc-pwCVQZ-PP, with core potentials. The valence is correlated, with any shells just under it, and the rest is frozen. It isn't extrapolated to a complete basis.", "ωB97M-V in PySCF": "A repeat in a second code, PySCF, on the same structures, in def2-TZVPPD, which has core potentials beyond Kr and otherwise no relativity.", "thermal_terms": "An ideal gas at 1 bar, of rigid rotors with PBE0-D3(BJ)'s unscaled harmonic vibrations. The entropy of modes under about 100 cm⁻¹ is damped by Grimme's formula. Only one conformer counts, so entropies and free energies of floppy molecules are rough. All the methods share these terms, and the spin–orbit shift.", "charges_and_bond_orders": "Intrinsic charges and spin populations come from our DFT code's own form of intrinsic atomic orbitals, and bond orders are Wiberg–Mayer indices in similar orbitals.", "spin_orbit_coupling": "Its shift is that of self-consistent two-component PBE0, in a triple-zeta basis with spin–orbit core potentials on heavy atoms. A light degenerate radical has its first-order lowering instead, and a free F, Cl or Br atom has its hydride's shift plus that lowering (an atom's from our DFT code's built-in PBE atom)."}, "check_against_measurements": "This kind of step is unchecked, as the check had no such case. On 16 measured enthalpies of reductive elimination (of H2, CH4, SiH4 or a halogen, mostly from groups 13 and 14), ωB97M-V is off by a mean of 11 kJ/mol (3.7%), and passes the marks that were set beforehand.", "check_of_the_search": "Of 139 random reactions that were searched again, with 2.5 times the effort and other random starts, 0 of 263 species and 2 of 32 saddles came out over 4 kJ/mol lower. The largest fall in a barrier was 41 kJ/mol (13%). The reaction enthalpies moved by a mean of 0.1 kJ/mol (0.04%). That leaves out 1 whose repeat hadn't ended.", "products_less_reactants": {"enthalpy_at_298_K_kJ_per_mol": {"ωB97M-V": 189.3, "PBE0-D3(BJ)": 197.5, "r²SCAN-D4": 192.1, "ωB97M(2)": 200.4, "CCSD(T)": 197.9, "ωB97M-V in PySCF": 191.1}, "agreement": "The 6 values agree on its sign. They span 11 kJ/mol, or 6% of ωB97M-V's.", "its_parts_kJ_per_mol": {"ωB97M-V electronic energy": 207.6, "spin–orbit shift": -0.3, "PBE0-D3(BJ) zero-point energy": -17.9, "heating to 298 K": -0.1}, "PBE0-D3(BJ)_entropy_at_298_K_J_per_mol_K": 170, "ωB97M-V_Gibbs_energy_at_1_bar_kJ_per_mol": {"298 K": 139, "500 K": 102, "700 K": 66}, "D3(BJ)_dispersion's_part_of_PBE0's_value_kJ_per_mol": 23.1}, "barrier": {"path": "One step, in the reactant's spin, in which a hydrogen moves from the ligand's β carbon to the centre, through a four-membered ring. No other mechanism was searched, and one may be faster.", "search": "It's the lowest found in 16 tries with the learned potential OrbMol-v2, refined in PBE0-D3(BJ). Only the potential's own saddle, which lies close by, was followed downhill to both sides.", "check_against_measurements": "This reaction counts as unchecked, as the check had too few cases like it. A check on 9 measured activation energies (of β-hydride elimination from alkyls of B, Al and Ga, and of the decay of SiH4, Si2H6 and GeH4) missed its marks, as only 5 gave a saddle in PBE0. With ωB97M-V added for such saddles, 9 of the same cases give one, and ωB97M-V is off by a mean of 10 kJ/mol (6.3%), and most on Si2H6, whose saddle lies under its products. Its changes between like molecules are 83% off, and too few are clear for a verdict.", "notes": ["In enthalpy the saddle lies below the separate products, so parting those takes more than this barrier."], "from_the_separate_reactants_to_the_saddle_without_tunnelling": {"enthalpy_at_298_K_kJ_per_mol": {"ωB97M-V": 152.9, "PBE0-D3(BJ)": 158.9, "r²SCAN-D4": 152.3, "ωB97M(2)": 157.1, "CCSD(T)": 158.5, "ωB97M-V in PySCF": 153.0}, "agreement": "The 6 values agree on its sign. They span 7 kJ/mol, or 4% of ωB97M-V's.", "its_parts_kJ_per_mol": {"ωB97M-V electronic energy": 167.5, "spin–orbit shift": 0.5, "PBE0-D3(BJ) zero-point energy": -13.5, "heating to 298 K": -1.6}, "PBE0-D3(BJ)_entropy_at_298_K_J_per_mol_K": -14, "ωB97M-V_Gibbs_energy_at_1_bar_kJ_per_mol": {"298 K": 157, "500 K": 159, "700 K": 161}, "D3(BJ)_dispersion's_part_of_PBE0's_value_kJ_per_mol": -2.3}, "saddle_in_PBE0-D3(BJ)": {"imaginary_wavenumber_cm⁻¹": 303, "breaking": [{"bond": "C–H", "length_Å": 1.886, "order": 0.19}, {"bond": "Ta–N", "length_Å": 2.211, "order": 0.5}], "forming": [{"bond": "Ta–H", "length_Å": 1.812, "order": 0.57}], "moving_hydrogen's_intrinsic_charge_e": -0.19, "centre's_intrinsic_charge_e": 1.28, "atoms_Å": "Ta 0.000 0.000 0.000; Cl -0.581 -1.953 1.092; Cl 1.943 0.635 1.095; Cl -1.631 1.173 1.091; Cl 0.129 1.603 -1.692; C 0.373 -1.738 -3.426; C 0.434 -1.791 -1.944; N 1.372 -1.236 -1.217; C 2.521 -0.642 -1.881; H 1.148 -2.400 -3.828; H 0.572 -0.732 -3.795; H -0.592 -2.083 -3.789; H -0.994 -0.720 -1.333; H -0.195 -2.519 -1.442; H 3.217 -0.302 -1.119; H 2.256 0.215 -2.506; H 3.014 -1.395 -2.499"}}, "rates": {"method": "Transition-state theory for this one path, with no tunnelling or recrossing. It's capped where the step or its reverse would outrun the collisions of hard spheres 5 Å across. It's the forward rate alone, in the high-pressure limit, so a small molecule at a reactor's pressure can be far slower, and a surface far faster. The rates aren't checked against measurements, and an error of 10 kJ/mol changes one 8-fold at 300 °C. The methods share their entropies, whose error can be tenfold too, and isn't in the spread.", "200 °C": {"log10_of_the_rate_per_s": {"ωB97M-V": -4.5, "PBE0-D3(BJ)": -5.2, "r²SCAN-D4": -4.5, "ωB97M(2)": -5.0, "CCSD(T)": -5.1}, "spread_across_methods_in_powers_of_ten": 0.7, "in_ωB97M-V": {"set_by": "the saddle", "ΔH_kJ_per_mol": 152, "log10_of_the_prefactor_of_exp(−ΔH/RT)_per_s": 12.3}}, "300 °C": {"log10_of_the_rate_per_s": {"ωB97M-V": -1.5, "PBE0-D3(BJ)": -2.0, "r²SCAN-D4": -1.4, "ωB97M(2)": -1.8, "CCSD(T)": -2.0}, "spread_across_methods_in_powers_of_ten": 0.6, "in_ωB97M-V": {"set_by": "the saddle", "ΔH_kJ_per_mol": 152, "log10_of_the_prefactor_of_exp(−ΔH/RT)_per_s": 12.4}}, "400 °C": {"log10_of_the_rate_per_s": {"ωB97M-V": 0.7, "PBE0-D3(BJ)": 0.2, "r²SCAN-D4": 0.7, "ωB97M(2)": 0.4, "CCSD(T)": 0.3}, "spread_across_methods_in_powers_of_ten": 0.5, "in_ωB97M-V": {"set_by": "the saddle", "ΔH_kJ_per_mol": 152, "log10_of_the_prefactor_of_exp(−ΔH/RT)_per_s": 12.5}}}, "species": [{"species": "TaCl4(NEtMe)", "name": "tetrachloro(ethylmethylamido)tantalum", "formula": "C3H8Cl4NTa", "spin": "singlet", "starts_relaxed": {"by the learned potential": 32, "by DFT, until clearly higher": 2}, "in_PBE0-D3(BJ)": {"bonds_to_the_centre": [{"ligand": "Cl", "count": 2, "distances_Å": {"Ta–Cl": 2.338}, "bond_order": 0.88, "relaxed_force_constant_N_per_m": 189, "ligand's_intrinsic_charge_e": -0.36}, {"ligand": "Cl", "count": 2, "distances_Å": {"Ta–Cl": 2.309}, "bond_order": 0.95, "relaxed_force_constant_N_per_m": 190, "ligand's_intrinsic_charge_e": -0.32}, {"ligand": "NEtMe", "count": 1, "distances_Å": {"Ta–N": 1.899}, "bond_order": 1.25, "relaxed_force_constant_N_per_m": 440, "ligand's_intrinsic_charge_e": -0.02}], "angles_degrees": {"Cl–Ta–Cl": [87, 88, 142, 165], "Cl–Ta–N": [97, 109]}, "centre's_charge_e": {"intrinsic": 1.37, "Bader": 2.62}, "dipole_moment_D": 4.74, "highest_filled_level_eV": -7.98, "orbital_gap_eV": 5.05, "zero_point_energy_kJ_per_mol": 304.6, "entropy_at_298_K_J_per_mol_K": 505, "strongest_harmonic_infrared_bands_[cm⁻¹,km/mol]": [[356, 155], [383, 143], [918, 48], [1018, 85], [3036, 50]], "atoms_Å": "Ta 0.000 0.000 0.000; Cl -0.907 -2.127 0.344; Cl 1.806 -0.651 1.282; Cl -2.154 0.821 0.172; Cl 0.764 2.193 0.241; C -0.136 -2.141 -3.293; C -0.517 -0.761 -2.795; N 0.443 -0.215 -1.834; C 1.732 0.160 -2.388; H -0.055 -2.838 -2.458; H 0.809 -2.132 -3.836; H -0.906 -2.509 -3.972; H -0.595 -0.047 -3.624; H -1.499 -0.798 -2.319; H 2.371 0.590 -1.619; H 1.589 0.907 -3.175; H 2.239 -0.712 -2.808"}}, {"species": "TaHCl4", "name": "tetrachlorohydridotantalum", "formula": "HCl4Ta", "spin": "singlet", "starts_relaxed": {"by the learned potential": 16, "by DFT, until clearly higher": 3}, "in_PBE0-D3(BJ)": {"bonds_to_the_centre": [{"ligand": "H", "count": 1, "distances_Å": {"Ta–H": 1.722}, "bond_order": 0.84, "relaxed_force_constant_N_per_m": 228, "ligand's_intrinsic_charge_e": -0.16}, {"ligand": "Cl", "count": 2, "distances_Å": {"Ta–Cl": 2.29}, "bond_order": 1.01, "relaxed_force_constant_N_per_m": 252, "ligand's_intrinsic_charge_e": -0.28}, {"ligand": "Cl", "count": 2, "distances_Å": {"Ta–Cl": 2.26}, "bond_order": 1.07, "relaxed_force_constant_N_per_m": 268, "ligand's_intrinsic_charge_e": -0.25}], "angles_degrees": {"Cl–Ta–Cl": [96, 122, 157], "Cl–Ta–H": [78, 119]}, "centre's_charge_e": {"intrinsic": 1.21, "Bader": 2.47}, "dipole_moment_D": 0.45, "highest_filled_level_eV": -8.66, "orbital_gap_eV": 5.42, "zero_point_energy_kJ_per_mol": 33.9, "entropy_at_298_K_J_per_mol_K": 381, "strongest_harmonic_infrared_bands_[cm⁻¹,km/mol]": [[368, 20], [383, 256], [409, 11], [906, 17], [1986, 88]], "atoms_Å": "Ta 0.000 0.000 0.000; H 0.245 1.136 -1.271; Cl 2.252 -0.191 -0.365; Cl -2.119 0.804 -0.321; Cl -0.493 -2.144 -0.519; Cl 0.180 0.693 2.144"}}, {"species": "MeN=CHMe", "name": "N-methylethanimine", "formula": "C3H7N", "smiles": "CC=NC", "spin": "singlet"}], "run_times": ["search over shapes, conformers and spins, with the learned potential OrbMol-v2, 3 runs (6 to 17 atoms): 20 to 84 s each on 4 vCPUs (AMD EPYC, Intel Xeon).", "PBE0-D3(BJ) relaxations and vibrations, in our DFT code (17 atoms): 437 s on 8 vCPUs (AMD EPYC).", "single points in four functionals, with PBE0's charges and bond orders, in our DFT code, 2 runs (17 atoms): 121 to 222 s each on 8 vCPUs (AMD EPYC).", "PBE0-D3(BJ) relaxations and vibrations, in our DFT code, 2 runs (6 to 11 atoms): 15 to 422 s each on 4 vCPUs (AMD EPYC).", "single points in four functionals, with PBE0's charges and bond orders, in our DFT code, 2 runs (6 to 11 atoms): 34 to 115 s each on 4 vCPUs (AMD EPYC).", "PBE0 single points without and with spin–orbit coupling, in our DFT code, 2 runs (17 atoms): 16 to 29 s each on 8 vCPUs (AMD EPYC).", "CCSD(T) in a triple-zeta basis, and MP2 in a quadruple-zeta one, in our DFT code, 2 runs (17 atoms): 723 to 757 s each on 32 vCPUs (AMD EPYC).", "PBE0 single points without and with spin–orbit coupling, in our DFT code, 2 runs (6 to 11 atoms): 4 to 10 s each on 4 vCPUs (AMD EPYC).", "CCSD(T) in a triple-zeta basis, and MP2 in a quadruple-zeta one, in our DFT code (6 atoms): 32 s on 16 vCPUs (AMD EPYC).", "CCSD(T) in a triple-zeta basis, and MP2 in a quadruple-zeta one, in our DFT code (11 atoms): 12 s on 8 vCPUs (AMD EPYC).", "search for the saddle point, with the learned potential OrbMol-v2 (17 atoms): 265 s on 4 vCPUs (Intel Xeon).", "PBE0-D3(BJ) saddle search and vibrations, in our DFT code (17 atoms): 319 s on 8 vCPUs (AMD EPYC)."]}